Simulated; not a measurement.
{"formula": "SrV6O11", "space_group": "P2_1/m", "property": "magnetic ground state among collinear orders", "method": {"name": "r²SCAN+U (U = 1 eV on V)", "program": "dft", "known_error": "On oxides and halides with a U in our tests, it told rightly whether a magnet has a net moment or is an antiferromagnet in 158 of 184, missed measured ordered moments by 0.3 μB on average, and gave an order to 10 of 11 that really have none."}, "notes": ["The moments are spins alone, and a site's is that within a sphere whose radius is about 0.4 of its atom's shortest bond.", "A label such as V4 counts that element's sites, in the structure's order.", "The crystal's structure is within 0.1 Å of space group P6_3/mmc.", "In our tests on oxides, the gap in r²SCAN with a U missed measured ones by 0.5 eV on average, and was about as often too wide as too narrow.", "With a U, an order of the d orbitals can distort a crystal far more than it really does."], "caution": "Some of these results are doubtful; see the notes after them.", "values": {"magnetic_order": "ferrimagnetic", "kind_of_order_is_decided_in_this_method": true, "net_moment_μB_per_formula_unit": 6.0, "magnetisation_T": 0.37, "site_moments_μB": {"V4": 0.87, "V5": 1.41, "V3": -1.41, "V1": 1.39, "V2": 0.99, "O3": -0.05}, "list_of_orders": [{"order": "the ground state's order (spins opposed in none of the V1–V2 pairs at 2.88 Å, all of the V1–V3 pairs at 2.92 Å, all of the V3–V5 pairs at 3.43 Å and none of the V4–V5 pairs at 3.62 Å)", "energy_meV_per_magnetic_atom": -17.2}, {"order": "spins opposed in none of the V1–V2 pairs at 2.88 Å, all of the V1–V3 pairs at 2.92 Å, half of the V3–V5 pairs at 3.43 Å and none of the V4–V5 pairs at 3.62 Å", "energy_meV_per_magnetic_atom": -13.1}, {"order": "spins opposed in all of the V1–V2 pairs at 2.88 Å, all of the V1–V3 pairs at 2.92 Å, none of the V3–V5 pairs at 3.43 Å and none of the V4–V5 pairs at 3.62 Å", "energy_meV_per_magnetic_atom": -5.5}, {"order": "parallel spins", "energy_meV_per_magnetic_atom": 0}]}, "structure": {"cell": {"a": 5.759, "b": 13.02, "c": 5.851, "beta": 119.4}, "sites": [["Sr", "2e", 0.1686, 0.25, 0.834], ["V", "2a", 0, 0, 0], ["V", "2b", 0.5, 0, 0], ["V", "2c", 0, 0, 0.5], ["V", "2e", 0.8312, 0.25, 0.1634], ["V", "4f", 0.4956, 0.6444, 0.4942], ["O", "2e", 0.1934, 0.25, 0.3507], ["O", "2e", 0.6495, 0.25, 0.3518], ["O", "2e", 0.6551, 0.25, 0.8197], ["O", "4f", 0.1505, 0.5827, 0.3234], ["O", "4f", 0.1751, 0.5914, 0.8374], ["O", "4f", 0.3285, 0.0814, 0.6762], ["O", "4f", 0.3314, 0.0804, 0.1473]], "relaxed_in": "r²SCAN+U (U = 1 eV on V)", "starting_structure": "a calculated one from the Materials Project"}, "ground_state": {"method": "r²SCAN+U", "program": "dft", "energy_above_hull_meV_per_atom": 5}, "notes_on_the_results": {"notes": ["By their coarse meshes of k-points, the list's energies can be several meV off.", "The crystal's relaxation began in space group P6_3/mmc with 36 atoms in the primitive cell, and didn't keep that symmetry.", "Learned potentials relaxed some other structures of this formula and put them higher, and DFT didn't calculate them, so one may still be lower.", "Spins are parallel out to 2.88 Å, and opposed in all of the V1–V3 pairs at 2.93 Å and in all of the V2–V3 pairs at 2.93 Å.", "This is the lowest state found from 85 collinear starts. The list's distances and energies, per V, are from rougher runs with fewer k-points, on one structure close to the final one. With the two compared states relaxed and with the full k-points, this state lies 5.3 meV per V below parallel spins. The list leaves out further states, from −3.4 up.", "The electrons with a U may settle in several states, and this is the lowest that a search found in this cell. The orbitals with a U have less symmetry than the starting structure, and the atoms were free to follow. A run that starts from free atoms' orbitals, with high parallel spins, ends instead in a metal. That lies 9 meV per atom above the lowest state that a search of the orbitals finds, with both on a starting guess that a learned potential had relaxed and DFT hadn't."]}}